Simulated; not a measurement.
{"formula": "La2Pd4AgZn3", "space_group": "P-4m2", "property": "plasma frequency and Fermi velocity", "method": {"name": "r²SCAN", "program": "The DFT code and BoltzTraP2 26.3.1", "known_error": "In our tests on 28 metals, its plasma frequencies missed the measured ones by 13% in the median and were mostly too high, most of all in the magnets Fe and FeSn, at 1.7 and 2.6 times the measured."}, "notes": ["BoltzTraP2 interpolated the bands from 105 irreducible k-points. The sums over the Fermi surface are at 300 K, without spin–orbit coupling. The plasma frequency is Drude's, unscreened. All electrons are taken to have one mean free path λ, which isn't calculated. Correlations that make electrons heavier are left out."], "structure": {"cell": {"a": 4.18, "c": 11.215}, "sites": [["La", "2g", 0, 0.5, 0.2466], ["Pd", "1a", 0, 0, 0], ["Pd", "1b", 0.5, 0.5, 0], ["Pd", "2g", 0, 0.5, 0.6522], ["Ag", "1c", 0.5, 0.5, 0.5], ["Zn", "1d", 0, 0, 0.5], ["Zn", "2g", 0, 0.5, 0.8752]], "relaxed_in": "r²SCAN", "starting_structure": "a calculated one from the Alexandria database"}, "values": {"plasma_frequency_eV": 4.2, "rms_fermi_velocity_1e5_m_per_s": 5.41, "resistivity_times_mean_free_path_1e-16_ohm_m2": 16.5, "lowest_plasma_frequency_eV": 4.13, "highest_plasma_frequency_eV": 4.32, "resistivity_times_mean_free_path_along_best_axis_1e-16_ohm_m2": 15.4, "resistivity_times_mean_free_path_along_worst_axis_1e-16_ohm_m2": 17.1}, "ground_state": {"method": "r²SCAN", "program": "dft", "energy_above_hull_meV_per_atom": 49, "magnetic_order": "none"}, "notes_on_the_results": {"notes": ["The plasma frequency is 4.13 eV in the ab plane and 4.32 along c, with a root mean square of 4.20. On their own k-mesh, these sums have 0.45 states per eV and atom at the Fermi level.", "The resistivity times λ is 17.1 × 10⁻¹⁶ Ω m² in the ab plane and 15.4 along c, with a harmonic mean of 16.5."]}, "run_times": {"this_property": ["r²SCAN single point with band energies (10 atoms, 256 k-points, bands at 50 k-points): 29 s on 4 vCPUs (AMD EPYC).", "r²SCAN single point with band energies, 2 runs (10 atoms, 256 k-points): 13 s (bands at 105 k-points) and 36 s (bands at 320 k-points) on 16 vCPUs (AMD EPYC).", "BoltzTraP2, band interpolation and Boltzmann transport, 2 runs (10 atoms, 8 bands): 6 s (50 irreducible k-points) and 6 s (105 irreducible k-points) on 4 vCPUs (Intel Xeon).", "Together these used 16 vCPU-minutes."]}}